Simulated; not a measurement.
{"material": "amorphous Sn₅₃Zn₃₉In₈ oxide", "family": "amorphous oxide semiconductors", "design": {"base": "Sn", "second": "Zn", "second_percent": 39, "third": "In", "third_percent": 8, "fourth": null, "fourth_percent": 0}, "nominal_atomic_percent": {"In": 3.11, "O": 61.09, "Sn": 20.62, "Zn": 15.18}, "method": "One cell of this glass, which learned potentials quenched from the melt and DFT then relaxed. One cell's values scatter about the glass's. Springs kept the hot anions from pairing. So fast a quench leaves more disorder than a real glass has, and the composition may really crystallise or unmix. VASP then calculated the cells in r²SCAN+rVV10 at one k-point, without spin. A cell counts as relaxed if no force is over 0.15 eV/Å. A learned potential proposes how the ions follow a strain or a field, and directions in which it slides are pinned. That can leave one cell's modulus a fifth too high. The moduli are Voigt's averages, an upper bound. Neighbours are counted within 1.32 times the cation's usual distance to its three nearest anions, and their means are over the cations. The mean bond length averages each kind of bond's median. The formation energy is from the elements' crystals and molecules, whose runs had their own cutoff and k-meshes, with no correction. The electrons' responses are plain r²SCAN's. The spectrum is of independent electrons on a finer mesh, with the empty bands raised by HSE06's shift. Tauc's line is fitted where α is 30,000 to 200,000 per cm, and no gap is given where it ends well below the cells' lowest transitions. The index is at 633 nm, from ε∞ in a finite field, with that spectrum's dispersion.", "check_against_measurements": {"summary": "Against measurements on dense films and bulk glasses of oxides and oxynitrides, this method's mean error, and its root-mean-square error in a change, were: density 1% low and 5% (45 cases); Young's modulus 18% low and 21% (29 cases); index 1% high and 3% (34 cases); dielectric constant κ 3% low and 37% (76 cases); Tauc gap 13% low and 23% (31 cases, and 1 with no value). Over amorphous materials of all sorts, they were 1% high and 2% for 50 bond lengths, and 1% high and 13% for 53 coordination numbers. No formation energy or thermal conductivity was compared.", "properties": {"density": {"bar": "met", "least_change_taken_as_resolved": "12%"}, "Young's modulus": {"bar": "missed, with an error in a change of 21% (23% among films), against a bar of 11% and 64% for predicting no change", "least_change_taken_as_resolved": "26%"}, "refractive index": {"bar": "missed, with an error in a change of 4.1% among films, against a bar of 3.5% and 19% for predicting no change", "least_change_taken_as_resolved": "7%"}, "dielectric constant κ": {"bar": "missed, with an error in a change of 37% (45% among films), against a bar of 15% and 90% for predicting no change", "least_change_taken_as_resolved": "57%"}, "mean bond length": {"bar": "missed, with an error in a change of 2.7% among films, against a bar of 2% and 22% for predicting no change", "least_change_taken_as_resolved": "4%"}, "mean coordination number": {"bar": "missed, with an error in a change of 13% (15% among films), against a bar of 10% and 69% for predicting no change", "least_change_taken_as_resolved": "17%"}}}, "atoms_in_the_cell": {"In": 2, "O": 60, "Sn": 21, "Zn": 15}, "density_g_per_cm3": 6.339, "youngs_modulus_gpa": 124.356, "mean_coordination": 5.316, "mean_bond_length_angstrom": 2.057, "formation_energy_ev_per_atom": -1.708, "bulk_modulus_gpa": 108.709, "shear_modulus_gpa": 47.488, "failures": [], "structure_from_the_learned_potential": {"cubic_cell_side_angstrom": 10.701, "positions_angstrom": {"In": [[9.6, 6.956, 1.64], [4.563, 10.591, 3.214]], "O": [[5.854, 9.24, 2.329], [3.363, 8.423, 1.846], [0.739, 7.852, 5.756], [4.097, 8.833, 4.544], [8.424, 3.372, 3.192], [4.364, 8.851, 9.955], [10.301, 10.695, 6.502], [3.137, 6.413, 3.853], [2.118, 3.199, 0.234], [5.705, 5.833, 6.718], [0.22, 2.154, 3.968], [10.24, 3.116, 6.839], [6.314, 10.576, 4.679], [8.487, 1.848, 5.413], [2.203, 4.565, 8.548], [2.804, 5.559, 1.001], [10.063, 6.29, 10.351], [5.643, 1.749, 2.516], [9.016, 8.804, 4.98], [9.175, 6.271, 3.633], [4.707, 0.642, 7.35], [1.88, 10.674, 5.33], [2.13, 9.429, 7.92], [5.058, 3.584, 7.948], [7.603, 5.153, 8.922], [2.929, 6.932, 7.08], [8.085, 0.515, 2.897], [4.803, 6.146, 9.446], [2.08, 2.301, 6.43], [1.894, 6.99, 9.748], [10.61, 1.186, 8.727], [5.38, 6.847, 1.152], [4.064, 1.393, 4.756], [0.405, 4.929, 5.044], [7.681, 2.666, 7.977], [2.862, 3.402, 3.235], [2.501, 1.207, 8.934], [0.211, 4.941, 1.727], [6.193, 0.252, 10.426], [5.981, 3.033, 5.447], [0.092, 9.94, 3.045], [5.546, 5.384, 3.408], [10.697, 5.938, 7.489], [3.305, 4.355, 6.062], [10.439, 1.853, 1.216], [7.953, 10.592, 7.899], [7.23, 7.543, 9.911], [8.341, 7.191, 6.915], [2.666, 0.408, 2.583], [1.513, 10.366, 0.155], [6.672, 7.594, 4.192], [10.426, 3.667, 10.055], [8.311, 4.825, 5.65], [8.319, 8.579, 1.73], [10.094, 8.437, 8.446], [5.366, 3.761, 0.452], [5.896, 8.852, 7.212], [8.01, 5.311, 1.284], [0.847, 7.56, 1.998], [8.032, 2.738, 0.21]], "Sn": [[1.418, 0.5, 7.303], [1.224, 4.237, 6.825], [3.58, 7.254, 0.186], [4.895, 7.378, 3.14], [9.443, 3.622, 1.356], [6.852, 4.195, 6.944], [6.965, 1.737, 4.122], [1.594, 9.431, 1.908], [7.661, 9.28, 3.52], [6.303, 1.974, 0.655], [3.986, 5.357, 7.748], [9.775, 6.624, 5.5], [6.435, 5.532, 0.014], [9.106, 1.383, 7.334], [1.199, 7.669, 7.928], [2.153, 1.669, 4.136], [1.023, 1.643, 10.355], [4.223, 2.377, 6.517], [9.66, 3.435, 4.864], [1.188, 5.054, 10.434], [8.913, 6.85, 8.854]], "Zn": [[6.545, 7.453, 6.08], [8.763, 3.578, 9.238], [6.75, 9.045, 0.568], [8.887, 9.217, 6.976], [4.017, 4.609, 4.234], [6.182, 0.122, 8.438], [2.678, 7.681, 5.267], [1.671, 5.895, 2.711], [9.943, 0.876, 2.753], [5.606, 7.932, 8.774], [3.077, 10.17, 9.544], [4.853, 9.937, 6.005], [7.432, 5.424, 3.471], [3.546, 3.691, 1.428], [0.212, 9.639, 4.92]]}}, "structure_relaxed_by_dft": {"cubic_cell_side_angstrom": 10.69, "positions_angstrom": {"In": [[9.593, 6.948, 1.639], [4.553, 10.573, 3.202]], "O": [[5.851, 9.235, 2.311], [3.365, 8.426, 1.842], [0.734, 7.844, 5.745], [4.084, 8.819, 4.529], [8.405, 3.372, 3.191], [4.371, 8.841, 9.943], [10.296, 0.004, 6.482], [3.134, 6.4, 3.851], [2.129, 3.19, 0.237], [5.694, 5.834, 6.722], [0.215, 2.15, 3.969], [10.22, 3.13, 6.839], [6.305, 10.564, 4.678], [8.474, 1.847, 5.408], [2.191, 4.565, 8.546], [2.805, 5.554, 1.006], [10.061, 6.281, 10.338], [5.636, 1.752, 2.506], [8.995, 8.786, 4.974], [9.17, 6.257, 3.621], [4.683, 0.635, 7.339], [1.905, 10.664, 5.324], [2.12, 9.424, 7.916], [5.047, 3.577, 7.949], [7.596, 5.145, 8.913], [2.927, 6.928, 7.08], [8.07, 0.522, 2.893], [4.795, 6.139, 9.443], [2.065, 2.31, 6.424], [1.892, 6.992, 9.744], [10.602, 1.191, 8.714], [5.367, 6.824, 1.162], [4.067, 1.419, 4.733], [0.41, 4.93, 5.025], [7.673, 2.663, 7.969], [2.833, 3.413, 3.225], [2.507, 1.215, 8.923], [0.212, 4.928, 1.73], [6.182, 0.251, 10.403], [5.977, 3.03, 5.454], [0.089, 9.916, 3.043], [5.542, 5.362, 3.416], [0.0, 5.933, 7.479], [3.292, 4.361, 6.062], [10.438, 1.847, 1.223], [7.955, 10.578, 7.901], [7.228, 7.535, 9.908], [8.326, 7.171, 6.913], [2.651, 0.404, 2.577], [1.51, 10.349, 0.15], [6.662, 7.586, 4.178], [10.427, 3.659, 10.044], [8.297, 4.823, 5.639], [8.325, 8.581, 1.719], [10.079, 8.438, 8.442], [5.366, 3.758, 0.446], [5.895, 8.85, 7.207], [8.008, 5.299, 1.282], [0.857, 7.537, 2.001], [8.028, 2.726, 0.208]], "Sn": [[1.423, 0.505, 7.289], [1.218, 4.244, 6.816], [3.577, 7.249, 0.191], [4.89, 7.36, 3.136], [9.433, 3.611, 1.361], [6.845, 4.198, 6.948], [6.944, 1.736, 4.124], [1.588, 9.412, 1.899], [7.648, 9.273, 3.508], [6.296, 1.971, 0.647], [3.978, 5.35, 7.751], [9.754, 6.627, 5.487], [6.433, 5.53, 0.019], [9.098, 1.385, 7.326], [1.197, 7.666, 7.927], [2.15, 1.671, 4.123], [1.023, 1.642, 10.341], [4.214, 2.374, 6.513], [9.646, 3.436, 4.859], [1.197, 5.049, 10.432], [8.903, 6.849, 8.851]], "Zn": [[6.538, 7.447, 6.065], [8.767, 3.58, 9.224], [6.771, 9.078, 0.549], [8.869, 9.206, 6.958], [4.011, 4.595, 4.232], [6.171, 0.101, 8.408], [2.669, 7.665, 5.26], [1.654, 5.844, 2.746], [9.929, 0.866, 2.758], [5.601, 7.91, 8.758], [3.092, 10.162, 9.526], [4.83, 9.917, 5.996], [7.426, 5.391, 3.478], [3.557, 3.695, 1.424], [0.222, 9.633, 4.917]]}}, "run_times": ["melt and quench on the learned potential PET-MAD-S 1.6 (with VASP's single points, to correct its pressure), 6 runs (98 to 100 atoms): 2,923 to 5,331 s each on 16 vCPUs (AMD EPYC, Intel Xeon).", "r²SCAN+rVV10 relaxation in VASP, 6 runs (98 to 100 atoms): 551 to 1,885 s each on 16 vCPUs (AMD EPYC, Intel Xeon).", "r²SCAN response to a field in VASP, 4 runs (98 to 100 atoms): 1,869 to 4,763 s each on 16 vCPUs (AMD EPYC, Intel Xeon).", "r²SCAN+rVV10 force constants in VASP, 4 runs (98 to 100 atoms): 1,514 to 1,884 s each on 16 vCPUs (AMD EPYC, Intel Xeon).", "r²SCAN+rVV10 elastic constants in VASP, 5 runs (98 to 100 atoms): 2,667 to 5,968 s each on 16 vCPUs (AMD EPYC, Intel Xeon).", "HSE06 levels in VASP, 4 runs (98 to 100 atoms): 283 to 442 s each on 16 vCPUs (AMD EPYC, Intel Xeon).", "r²SCAN optical spectrum in VASP, 4 runs (98 to 100 atoms): 1,835 to 2,224 s each on 16 vCPUs (AMD EPYC).", "r²SCAN+rVV10 elastic constants in VASP, with no result: 1,626 s on 16 vCPUs (AMD EPYC)."]}